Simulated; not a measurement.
{"formula": "SrPt2Sn2", "space_group": "C2/m", "property": "Mössbauer parameters", "of": {"nucleus": "119Sn"}, "method": {"name": "r²SCAN", "program": "dft", "known_error": "In our tests its isomer shifts missed 27 measured ones by 0.12 mm/s on average, and its splittings were typically a quarter off, and too large for tin(II)."}, "notes": ["The parameters are for atoms at rest. Velocities are for the γ ray of 23.87 keV. The splitting has the sign of eQVzz, for the excited level's tabulated quadrupole moment Q of −132 mb (Stone, IAEA, INDC(NDS)-0833, 2021).", "The isomer shift is against CaSnO₃ or SnO₂, from the density at the nucleus by a straight line that is fitted to the measured shifts of 27 sites. How well it ranks similar crystals hasn't been tested.", "Spin–orbit coupling is left out, which can move the gradients at and beside Pt and Sn. In our tests it moved some heavy elements' by next to nothing, and Bi's in Bi₂Se₃ by over half."], "caution": "The crystal's structure or ground state is in some doubt; see the notes after the results.", "values": {"sites": {"Sn": {"isomer_shift_mm_per_s": 1.81, "quadrupole_splitting_mm_per_s": -1.18, "Vzz_1e21_V_per_m2": 14.2, "asymmetry": 0.11, "Vzz_axis": "at 82° to its shortest bond (to Pt)"}}}, "structure": {"cell": {"a": 6.487, "b": 7.092, "c": 5.894, "beta": 117.66}, "sites": [["Sr", "2a", 0, 0, 0], ["Pt", "4h", 0, 0.1997, 0.5], ["Sn", "4i", 0.3935, 0, 0.7071]], "relaxed_in": "r²SCAN", "starting_structure": "a calculated one from the Alexandria database"}, "ground_state": {"method": "r²SCAN", "program": "dft", "energy_above_hull_meV_per_atom": 62, "magnetic_order": "none"}, "notes_on_the_results": {"notes": ["By Löwdin's projections, Sn's valence shell holds 1.39 s and 2.78 p electrons, of which the p orbital along the axis of Vzz holds 0.83 electrons, and the two across it 0.97 each on average. These counts move charge from anions to cations, so they compare only between sites with like neighbours, and to about 0.03 electron. In our tests an imbalance of under 0.2 electron followed the gradient poorly. In a few test crystals an s electron was worth about +3.6 mm/s of shift, and a p electron −0.4.", "The remaining notes are on the crystal's structure and ground state.", "The crystal lies 62 meV per atom above another structure of this formula, one from OQMD in space group P2_1/m."]}, "run_times": {"this_property": ["r²SCAN single point with electric field gradients, 2 runs (5 atoms): 18 s (1,600 k-points) and 85 s (3,757 k-points) on 16 vCPUs (Intel Xeon).", "r²SCAN single point (5 atoms, 800 k-points): 47 s on 4 vCPUs (Intel Xeon).", "Together these used 31 vCPU-minutes."]}}